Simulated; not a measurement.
{"formula": "NaIrH2Cl8", "space_group": "C2/m", "property": "refractive index and optical absorption", "method": {"name": "r²SCAN+rVV10 by independent particles, moved to HSE06's gap, without excitons, local fields, phonons or spin–orbit coupling", "program": "dft", "known_error": "We have no test on magnets, and in our tests on 54 other crystals with direct gaps over 1.2 eV, it missed the refractive index measured below the gap by 3% on average."}, "notes": ["Spin–orbit coupling, which is left out, may change the gap and this spectrum.", "The onsets share the error of HSE06's gap. In our one test on a magnet of a 4d or 5d metal HSE06's gap was about 2 eV wider than the measured one, and in 44 magnetic insulators of 3d metals it missed by 0.7 eV on average.", "The remaining notes are on the crystal's structure and ground state.", "Without a U, the gap in r²SCAN+rVV10 of a compound with moments on an open d shell can be several times too narrow.", "The magnetic orders were compared without spin–orbit coupling, which is strong on Ir, and can change which is lowest.", "r²SCAN+rVV10 can choose the wrong magnetic order, or give one to a crystal that really has none."], "caution": "Some of these results are doubtful; see the notes after them.", "values": {"refractive_index_at_long_wavelengths": 2.24, "electronic_permittivity": 5.02, "refractive_index_at_589_nm": 2.05, "refractive_index_at_589_nm_by_polarisation": {"along a": 1.8, "along b": 1.91, "along c": 2.48}, "birefringence_at_long_wavelengths": 0.362, "birefringence_at_589_nm": 0.682, "abbe_number": null, "onset_of_direct_absorption_at_1_per_μm_eV": 1.36, "onset_above_band_gap_eV": 0.09, "onset_of_direct_absorption_at_10_per_μm_eV": 1.8, "direct_absorption_at_589_nm_per_μm": 17, "efficiency_of_an_ideal_solar_cell_0.5_μm_thick_by_direct_absorption_percent": 27.9}, "structure": {"cell": {"a": 9.58, "b": 7.202, "c": 7.679, "beta": 92.66}, "sites": [["Na", "2a", 0, 0, 0], ["Ir", "2c", 0, 0, 0.5], ["H", "4i", 0.2876, 0, 0.8125], ["Cl", "4i", 0.2375, 0, 0.5048], ["Cl", "4i", 0.2947, 0, 0.9818], ["Cl", "8j", 0.0051, 0.2293, 0.7122]], "relaxed_in": "r²SCAN+rVV10", "starting_structure": "a calculated one from the Alexandria database"}, "ground_state": {"method": "r²SCAN+rVV10", "program": "dft", "energy_above_hull_meV_per_atom": 18, "magnetic_order": "antiferromagnetic"}, "notes_on_the_results": {"notes": ["Every transition is moved up by 1.02 eV, which makes the least direct gap 1.29 eV, as in HSE06. That is also its band gap, to within 0.02 eV.", "The transition across r²SCAN+rVV10's least direct gap is forbidden or nearly so: its Kane energy 2|p|²/m is under 0.01 eV. No transition at that point up to 3.0 eV higher has a mean Kane energy of 1 eV.", "Some polarisation reaches 1 per μm at 1.34 eV, and at 1.77 eV all of them do, a spread of 0.44 eV. The first polarisation lies along b and the last perpendicular to the ab plane, 90° apart. In between, the strongest absorption falls back to 0.78 per μm, at 1.52 eV.", "Up to 8 eV, the mean ε₂, smoothed by 0.1 eV, has peaks of 7.0 at 1.9 eV, 3.7 at 5.4 eV and 5.6 at 7.2 eV.", "Light of 589 nm lies above the direct gap, so the index there is the real part of a complex one, which we haven't tested and which can change fast with the wavelength. The mean index doesn't rise from 656 nm to 486, where it is 3.43 and 1.70, so it has no Abbe number.", "Sunlight (AM1.5G) offers 36.6 mA/cm² above the band gap of 1.27 eV, of which a film 500 nm thick on a mirror, with no reflection at its front, absorbs 31.2. With only the radiative loss of a perfect absorber with that gap, a film's efficiency would be 27.9%. That is as uncertain as the absorption near the edge.", "The shift exceeds the gap that it corrects, so the strength of the absorption near the edge is uncertain. Where that absorption is strong, the index is uncertain too, even at long wavelengths. In a magnet one shift for all transitions is crude, and those within an ion's own shell, which colour many such crystals, are missing. Local fields would lower the index and the absorption most for light polarised perpendicular to its chains. If p, d or f levels of Ir form a band edge, spin–orbit coupling mixes them, which can brighten a weak or forbidden transition, though not one that parity forbids, and can shrink the spread between polarisations.", "The remaining notes are on the crystal's structure and ground state.", "The crystal's relaxation began in space group P-1 with 12 atoms in the primitive cell, and ended within 0.03 Å of the higher symmetry of space group C2/m.", "By the formula's charges, its Ir has four 5d electrons, and in an octahedron spin–orbit coupling usually leaves such an ion with no moment (J = 0). So the real crystal may well have no moments on Ir, and no order of them. In our tests K₂OsBr₆ and Ba₂YIrO₆ kept their moments even with the coupling, though both are really non-magnetic (Warzanowski et al., doi:10.1103/PhysRevB.108.125120, 2023; and Hammerath et al., arXiv:1707.06027, 2017)."]}, "run_times": {"this_property": ["HSE06 single point with band energies (24 atoms, 18 k-points, bands at 7 k-points, spin-polarised): 35 s on 32 vCPUs (Intel Xeon).", "r²SCAN+rVV10 single point with independent-particle optics (24 atoms, 72 k-points, 36-point k-mesh for the optics, 193 bands, k·p interpolation between the k-points, spin-polarised): 44 s on 16 vCPUs (AMD EPYC).", "r²SCAN+rVV10 single point with independent-particle optics (24 atoms, 72 k-points, 1 k-point for the optics, 40 empty bands, spin-polarised): 66 s on 16 vCPUs (Intel Xeon).", "Together these used 48 vCPU-minutes."]}}